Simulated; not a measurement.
{"formula": "Gd3S4", "space_group": "I-43d", "property": "magnetic ground state among collinear orders", "method": {"name": "r²SCAN", "program": "dft", "known_error": "On compounds whose moments are Gd's in our tests, it told rightly whether a magnet has a net moment or is an antiferromagnet in 74 of 88, and gave a net moment to 14 of the 68 antiferromagnets. Its competing phases and elements may have used one too. Put on one zero, their energies agreed within 0.13 meV per atom in nine of ten, but about one magnetic run in fifty ended in another state."}, "notes": ["The moments are spins alone, and a site's is that within a sphere whose radius is about 0.4 of its atom's shortest bond.", "A real form can lie above another if it is made at high pressure or temperature. DFT can also misrank two forms, as r²SCAN puts rutile above anatase, and hcp Co above bcc.", "r²SCAN can choose the wrong magnetic order in a metal."], "caution": "Some of these results are doubtful; see the notes after them.", "values": {"magnetic_order": "antiferromagnetic", "kind_of_order_is_decided_in_this_method": false, "net_moment_μB_per_formula_unit": 0.0, "site_moments_μB": {"Gd": [6.96, -6.96]}, "list_of_orders": [{"order": "the ground state's order (spins opposed in 2/3 of the Gd–Gd pairs at 3.93 Å, half at 4.70 Å and 1/3 at 5.75 Å)", "energy_meV_per_magnetic_atom": -11.3}, {"order": "spins opposed in half of the Gd–Gd pairs at 3.93 Å, half at 4.70 Å and half at 5.75 Å", "energy_meV_per_magnetic_atom": -10.6}, {"order": "spins opposed in half of the Gd–Gd pairs at 3.93 Å, all at 4.70 Å and half at 5.75 Å", "energy_meV_per_magnetic_atom": -9.3}, {"order": "spins opposed in half of the Gd–Gd pairs at 3.93 Å, 2/3 at 4.70 Å and half at 5.75 Å", "energy_meV_per_magnetic_atom": -8.1}, {"order": "parallel spins", "energy_meV_per_magnetic_atom": 0}]}, "structure": {"cell": {"a": 8.402}, "sites": [["Gd", "12a", 0.375, 0, 0.25], ["S", "16c", 0.0717, 0.0717, 0.0717]], "relaxed_in": "r²SCAN", "starting_structure": "a calculated one from the Materials Project"}, "ground_state": {"method": "r²SCAN", "program": "dft", "energy_above_hull_meV_per_atom": 55}, "notes_on_the_results": {"notes": ["By their coarse meshes of k-points, the list's energies can be several meV off.", "Another structure of this formula, one built by analogy with a form of Lu₃S₄, in space group I4/mmm, lies 13 meV per atom below the crystal.", "The magnetic order is undecided, since the lowest states are too close to rank with confidence. One of them has a net moment of 7.1 μB per formula unit, and the values are for another. Spins are opposed in 2/3 of the Gd–Gd pairs at 3.93 Å and in half at 4.70 Å. The pairs that S bridges at over 140° are Gd–S–Gd at 5.75 Å (162°), 1/3 opposed.", "This is the lowest state found from 16 collinear starts. The list's distances and energies, per Gd, are from rougher runs with fewer k-points, on the structure relaxed from parallel spins. With the full k-points, and relaxed only where that promised a gain, this state lies 11.6 meV per Gd below parallel spins. Relaxing this order promised next to no gain, so its structure is the one to which the parallel start relaxed. The list leaves out further states, from −7.9 up."]}}